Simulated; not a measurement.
{"material": "Mo₂N on GaP(001)", "family": "metallic compounds on III–V and II–VI semiconductors", "design": {"semiconductor": "GaP", "face": "(001)", "contact": "Mo2N"}, "name": "Mo₂N on GaP(001)", "semiconductor": "GaP", "semiconductor_face": "(001)", "contact": "Mo2N", "contact_structure": "relaxed from COD 1541975", "contact_space_group": "I4_1/amd", "spin": "none, so any magnetic order is left out", "terminating_element": null, "segregated_element": null, "method": "Periodic cells of alternating semiconductor and contact, each with two interfaces and its own orientation of the contact, which takes the strain. The learned potential PET-MAD chose each cell's endings and arrangement. Our DFT code then relaxed all but the semiconductor's middle in r²SCAN (PAW, 480 eV). A barrier joins r²SCAN's Fermi level to the bulk's HSE06 band edges through the electrostatic potential in that middle, with spin–orbit coupling in the valence edge. It and the interface energy are means of the cell's two interfaces. The interface energy is against the bulk semiconductor and the strained contact, whose strain energy is the learned potential's, at the chemical potentials given, and against the pure element for any added atoms. A relaxation has settled once its forces are under 0.12 eV/Å and the next step promises under 0.03 eV, or once they are under 0.35 eV/Å and two steps have gained under 0.03 eV.", "check_against_measurements": {"summary": "This method failed its comparison with measurements on such contacts. Against 47 published barriers of cleanly laid contacts on III–V crystals, nearly all pure metals and two on an antimony-covered face, it was 0.30 eV off (root mean square), and 0.19 eV too low on average. The difference between two contacts on one crystal was 0.22 eV off, which is worse than the 0.17 eV of predicting none, though the difference between two semiconductors under one metal did beat that. These compounds, the ordered alloys and interface energies are unchecked. So these values are this method's, and aren't known to be a real contact's.", "properties": {}}, "notes": ["every interface is clean and at 0 K; the search lets the outer 3 to 4 Å of each crystal mix, which for a reactive metal can take up most or all of the contact, as that may be only 11 Å thick", "the search is short and can miss the lowest arrangement, and the barriers have no image lowering or band bending", "the k-mesh is shifted to leave out the zone's centre, so states at a band's very edge aren't sampled; a negative barrier means that the Fermi level lies in the band, and its size is rough", "VASP supplied the band edges' small steps from the k-mesh to the true extrema, and the spin–orbit shift"], "caution": "Some of these results are doubtful; see the notes after them.", "electron_barrier_eV": 1.28, "hole_barrier_eV": 0.95, "hse06_band_gap_eV": 2.23, "interface_energy_J_per_m2": 1.26, "values_are": "means over the cells", "cells_without_a_result": 0, "barrier_standard_error_eV": 0.19, "barrier_standard_error_is": "from the difference between a cell's two interfaces", "chemical_potentials_against_the_elements_eV": {"Ga": -0.53, "P": -0.53, "Mo": -0.24, "N": -0.48}, "cells": [{"contact_face": "(001)", "contact_strains_percent": [1.2, 1.2], "area_angstrom2": 74.3, "formula": "Ga40Mo64N32P44", "electron_barrier_eV": 1.36, "hole_barrier_eV": 0.87, "interface_energy_J_per_m2": 1.19, "k_mesh": [4, 4, 1], "largest_force_eV_per_angstrom": 0.219, "relaxation_settled": true, "thickest_mixed_layer_angstrom": 0.0, "contact_atoms": 96, "contact_atoms_over_3.6_angstrom_from_the_semiconductors": 65, "structure_from_the_learned_potential": {"lattice_angstrom": [[3.854, 7.707, 0.0], [-7.707, 3.854, 0.0], [0.416, 2.683, 39.212]], "species": ["Mo", "Mo", "N", "N", "N", "N", "Mo", "Mo", "Mo", "Mo", "Mo", "Mo", "Mo", "Mo", "N", "Mo", "N", "Mo", "Mo", "Mo", "Mo", "Mo", "N", "N", "P", "P", "P", "P", "P", "Ga", "Ga", "Ga", "Ga", "Ga", "P", "P", "P", "P", "P", "Ga", "Ga", "Ga", "Ga", "Ga", "P", "P", "P", "P", "P", "Ga", "Ga", "Ga", "Ga", "Ga", "P", "P", "P", "P", "P", "Ga", "Ga", "Ga", "Ga", "Ga", "P", "P", "P", "P", "P", "Ga", "Ga", "Ga", "Ga", "Ga", "P", "P", "P", "P", "P", "Ga", "Ga", "Ga", "Ga", "Ga", "P", "P", "P", "P", "P", "Ga", "Ga", "Ga", "Ga", "Ga", "P", "P", "P", "P", "P", "Ga", "Ga", "Ga", "Ga", "Ga", "P", "P", "P", "P", "N", "N", "Mo", "Mo", "Mo", "N", "N", "Mo", "Mo", "Mo", "Mo", "Mo", "Mo", "Mo", "Mo", "Mo", "Mo", "Mo", "N", "N", "N", "Mo", "N", "Mo", "Mo", "Mo", "Mo", "Mo", "N", "N", "N", "N", "Mo", "Mo", "Mo", "Mo", "Mo", "Mo", "Mo", "Mo", "N", "N", "N", "N", "Mo", "Mo", "Mo", "Mo", "Mo", "Mo", "Mo", "Mo", "N", "N", "N", "N", "Mo", "Mo", "Mo", "Mo", "Mo", "Mo", "Mo", "Mo", "N", "N", "N", "N", "Mo", "Mo", "Mo", "Mo"], "cartesian_positions_angstrom": [[-2.769, 8.593, -14.215], [-0.897, 2.799, -14.033], [-1.82, 0.887, -14.229], [-5.647, 2.855, -14.21], [-3.744, 6.667, -14.2], [0.134, 4.716, -14.164], [-1.806, 5.677, -14.052], [1.081, 6.666, -14.082], [-3.645, 2.001, -14.02], [-7.544, 3.848, -13.971], [-4.657, 4.722, -13.985], [-5.578, 7.78, -13.928], [-4.557, 9.72, -12.285], [-6.671, 5.581, -11.96], [-2.714, 8.68, -12.182], [-0.844, 7.67, -12.201], [-0.82, 2.939, -12.002], [-5.468, 2.867, -12.178], [-1.748, 0.995, -12.151], [-3.617, 6.627, -12.175], [0.095, 4.982, -12.157], [-2.68, 3.909, -12.111], [1.16, 6.797, -12.028], [-4.664, 4.768, -11.894], [-5.623, 7.68, -11.276], [-1.788, 5.849, -10.803], [-0.067, 9.47, -10.507], [-0.299, 0.731, -10.125], [-4.166, 10.125, -9.879], [-2.088, 1.796, -8.852], [-1.972, 9.654, -8.909], [-6.056, 5.77, -9.089], [-1.046, 5.787, -8.653], [1.483, 5.841, -8.62], [1.908, 3.77, -7.558], [-1.87, 3.816, -7.586], [-1.907, 7.713, -7.534], [-5.711, 3.905, -7.584], [1.846, 7.739, -7.303], [-0.078, 7.741, -6.05], [-3.805, 3.872, -6.172], [-3.856, 7.675, -6.176], [0.048, 0.018, -6.142], [0.009, 3.805, -6.136], [-3.854, 1.927, -4.769], [-3.854, 5.781, -4.769], [-3.854, 9.634, -4.769], [0.0, 1.927, -4.769], [0.0, 5.781, -4.769], [1.927, 5.781, -3.406], [-1.927, 1.927, -3.406], [-1.927, 5.781, -3.406], [-1.927, 9.634, -3.406], [-5.781, 5.781, -3.406], [1.927, 7.708, -2.044], [-1.927, 3.854, -2.044], [-1.927, 7.708, -2.044], [-5.781, 3.854, -2.044], [1.927, 3.854, -2.044], [-3.854, 7.708, -0.681], [0.0, 0.0, -0.681], [0.0, 3.854, -0.681], [0.0, 7.708, -0.681], [-3.854, 3.854, -0.681], [-3.854, 9.634, 0.681], [0.0, 1.927, 0.681], [0.0, 5.781, 0.681], [0.0, 9.634, 0.681], [-3.854, 5.781, 0.681], [-1.927, 5.781, 2.044], [-1.927, 9.634, 2.044], [-5.781, 5.781, 2.044], [1.927, 5.781, 2.044], [-1.927, 1.927, 2.044], [-1.927, 7.708, 3.406], [-5.781, 3.854, 3.406], [1.927, 3.854, 3.406], [1.927, 7.708, 3.406], [-1.927, 3.854, 3.406], [0.0, 3.854, 4.769], [0.0, 7.708, 4.769], [-3.854, 3.854, 4.769], [-3.854, 7.708, 4.769], [-3.854, 11.561, 4.769], [0.009, 5.789, 6.127], [-0.0, 9.613, 6.147], [-3.921, 5.799, 6.1], [-3.797, 9.631, 6.161], [0.001, 1.916, 6.157], [-1.99, 5.847, 7.381], [1.967, 5.749, 7.471], [-1.929, 1.911, 7.499], [-5.799, 5.781, 7.543], [-1.867, 9.622, 7.584], [-2.032, 3.932, 8.689], [1.908, 7.666, 8.906], [1.903, 3.854, 8.921], [-5.626, 3.887, 8.981], [-1.967, 7.645, 8.937], [-0.138, 4.454, 9.938], [-3.788, 11.069, 9.971], [-0.032, 6.93, 10.112], [-3.918, 7.562, 10.363], [-3.657, 4.296, 10.406], [-3.3, 9.594, 11.691], [-1.252, 3.49, 11.78], [0.614, 7.562, 12.31], [-5.243, 5.553, 12.366], [-2.258, 6.564, 12.993], [1.552, 4.621, 13.072], [-4.148, 7.656, 13.093], [-3.084, 4.535, 13.078], [-0.437, 5.392, 13.152], [-4.232, 2.692, 13.149], [-0.364, 0.753, 13.187], [-1.489, 8.582, 13.238], [2.663, 6.486, 13.289], [0.478, 2.766, 13.307], [-2.204, 1.862, 13.296], [-6.25, 3.494, 13.345], [-2.39, 6.439, 15.027], [1.542, 4.503, 15.131], [-5.111, 5.668, 14.994], [0.591, 7.561, 15.01], [-1.355, 3.69, 15.13], [-3.296, 9.363, 15.162], [-3.319, 4.538, 15.243], [-1.382, 8.344, 15.268], [2.43, 6.454, 15.314], [-4.241, 2.568, 15.192], [0.572, 2.594, 15.314], [-0.48, 0.667, 15.219], [-2.361, 1.637, 17.118], [-6.159, 3.617, 17.179], [-0.386, 5.546, 17.19], [-4.28, 7.409, 17.083], [-3.315, 9.35, 17.24], [0.543, 7.426, 17.086], [-5.236, 5.508, 17.093], [-1.392, 3.577, 17.205], [-1.448, 8.273, 17.341], [2.41, 6.337, 17.37], [-3.382, 4.404, 17.334], [0.475, 2.489, 17.36], [-4.31, 2.531, 18.994], [-0.451, 0.635, 19.018], [-2.38, 6.412, 19.0], [1.473, 4.455, 18.988], [-6.317, 3.356, 19.212], [-2.462, 1.419, 19.189], [-4.384, 7.209, 19.165], [-0.539, 5.278, 19.214], [-3.378, 9.197, 19.297], [0.441, 7.262, 19.175], [-5.331, 5.334, 19.177], [-1.462, 3.418, 19.266], [-1.468, 8.238, 21.028], [2.392, 6.278, 21.122], [-3.383, 4.361, 21.066], [0.461, 2.461, 21.042], [1.395, 4.312, 21.063], [-2.463, 6.245, 21.098], [-0.54, 0.461, 21.128], [-4.384, 2.386, 21.077], [-4.29, 7.385, 21.265], [-0.463, 5.43, 21.292], [-6.251, 3.496, 21.298], [-2.366, 1.594, 21.288], [-3.359, 9.256, 22.937], [0.478, 7.291, 22.961], [-5.309, 5.362, 22.939], [-1.432, 3.458, 22.915], [2.466, 6.467, 23.201], [-1.374, 8.408, 23.095], [0.546, 2.617, 23.123], [-3.299, 4.564, 23.124], [1.517, 4.587, 23.086], [-2.334, 6.46, 23.166], [-0.402, 0.67, 23.205], [-4.269, 2.651, 23.116]]}, "structure_relaxed_in_r2scan": {"lattice_angstrom": [[3.854, 7.707, 0.0], [-7.707, 3.854, 0.0], [0.215, 2.63, 39.28]], "species": ["Mo", "Mo", "N", "N", "N", "N", "Mo", "Mo", "Mo", "Mo", "Mo", "Mo", "Mo", "Mo", "N", "Mo", "N", "Mo", "Mo", "Mo", "Mo", "Mo", "N", "N", "P", "P", "P", "P", "P", "Ga", "Ga", "Ga", "Ga", "Ga", "P", "P", "P", "P", "P", "Ga", "Ga", "Ga", "Ga", "Ga", "P", "P", "P", "P", "P", "Ga", "Ga", "Ga", "Ga", "Ga", "P", "P", "P", "P", "P", "Ga", "Ga", "Ga", "Ga", "Ga", "P", "P", "P", "P", "P", "Ga", "Ga", "Ga", "Ga", "Ga", "P", "P", "P", "P", "P", "Ga", "Ga", "Ga", "Ga", "Ga", "P", "P", "P", "P", "P", "Ga", "Ga", "Ga", "Ga", "Ga", "P", "P", "P", "P", "P", "Ga", "Ga", "Ga", "Ga", "Ga", "P", "P", "P", "P", "N", "N", "Mo", "Mo", "Mo", "N", "N", "Mo", "Mo", "Mo", "Mo", "Mo", "Mo", "Mo", "Mo", "Mo", "Mo", "Mo", "N", "N", "N", "Mo", "N", "Mo", "Mo", "Mo", "Mo", "Mo", "N", "N", "N", "N", "Mo", "Mo", "Mo", "Mo", "Mo", "Mo", "Mo", "Mo", "N", "N", "N", "N", "Mo", "Mo", "Mo", "Mo", "Mo", "Mo", "Mo", "Mo", "N", "N", "N", "N", "Mo", "Mo", "Mo", "Mo", "Mo", "Mo", "Mo", "Mo", "N", "N", "N", "N", "Mo", "Mo", "Mo", "Mo"], "cartesian_positions_angstrom": [[-2.635, 8.684, -14.25], [-0.786, 2.915, -14.171], [-1.66, 0.979, -14.266], [-5.532, 2.955, -14.249], [-3.625, 6.773, -14.234], [0.272, 4.792, -14.188], [-1.677, 5.744, -14.117], [1.222, 6.771, -14.126], [-3.55, 2.028, -14.098], [-7.455, 3.848, -14.028], [-4.476, 4.79, -14.125], [-5.448, 7.89, -13.978], [-4.431, 9.796, -12.306], [-6.484, 5.62, -11.821], [-2.599, 8.787, -12.216], [-0.694, 7.807, -12.237], [-0.719, 2.989, -12.122], [-5.33, 2.972, -12.206], [-1.671, 1.08, -12.205], [-3.506, 6.786, -12.224], [0.255, 5.105, -12.185], [-2.529, 4.008, -12.206], [1.295, 6.906, -12.061], [-4.496, 4.847, -12.047], [-5.54, 7.738, -11.293], [-1.683, 5.899, -10.868], [-0.101, 9.516, -10.435], [-0.307, 0.795, -10.149], [-4.176, 10.173, -9.879], [-2.081, 1.831, -8.837], [-2.0, 9.676, -8.869], [-5.952, 5.734, -9.142], [-1.052, 5.799, -8.665], [1.499, 5.814, -8.622], [1.918, 3.744, -7.564], [-1.877, 3.84, -7.572], [-1.919, 7.711, -7.534], [-5.743, 3.914, -7.556], [1.846, 7.744, -7.319], [-0.083, 7.743, -6.058], [-3.819, 3.873, -6.17], [-3.865, 7.675, -6.175], [0.031, 0.017, -6.135], [0.017, 3.8, -6.144], [-3.854, 1.927, -4.769], [-3.854, 5.781, -4.769], [-3.854, 9.634, -4.769], [0.0, 1.927, -4.769], [0.0, 5.781, -4.769], [1.927, 5.781, -3.406], [-1.927, 1.927, -3.406], [-1.927, 5.781, -3.406], [-1.927, 9.634, -3.406], [-5.781, 5.781, -3.406], [1.927, 7.708, -2.044], [-1.927, 3.854, -2.044], [-1.927, 7.708, -2.044], [-5.781, 3.854, -2.044], [1.927, 3.854, -2.044], [-3.854, 7.708, -0.681], [0.0, 0.0, -0.681], [0.0, 3.854, -0.681], [0.0, 7.708, -0.681], [-3.854, 3.854, -0.681], [-3.854, 9.634, 0.681], [0.0, 1.927, 0.681], [0.0, 5.781, 0.681], [0.0, 9.634, 0.681], [-3.854, 5.781, 0.681], [-1.927, 5.781, 2.044], [-1.927, 9.634, 2.044], [-5.781, 5.781, 2.044], [1.927, 5.781, 2.044], [-1.927, 1.927, 2.044], [-1.927, 7.708, 3.406], [-5.781, 3.854, 3.406], [1.927, 3.854, 3.406], [1.927, 7.708, 3.406], [-1.927, 3.854, 3.406], [0.0, 3.854, 4.769], [0.0, 7.708, 4.769], [-3.854, 3.854, 4.769], [-3.854, 7.708, 4.769], [-3.854, 11.561, 4.769], [0.002, 5.785, 6.121], [0.019, 9.621, 6.143], [-3.925, 5.796, 6.111], [-3.803, 9.628, 6.146], [-0.012, 1.922, 6.14], [-1.984, 5.846, 7.406], [1.962, 5.728, 7.467], [-1.921, 1.919, 7.516], [-5.834, 5.794, 7.541], [-1.866, 9.625, 7.556], [-2.034, 3.923, 8.736], [1.938, 7.655, 8.87], [1.878, 3.856, 8.936], [-5.649, 3.878, 8.94], [-1.976, 7.684, 8.909], [-0.15, 4.511, 9.992], [-3.778, 11.002, 9.947], [-0.023, 6.992, 10.044], [-3.93, 7.273, 10.314], [-3.738, 4.654, 10.277], [-3.419, 9.567, 11.757], [-1.414, 3.547, 11.866], [0.526, 7.644, 12.232], [-5.314, 5.594, 12.382], [-2.368, 6.582, 13.061], [1.448, 4.642, 13.108], [-4.23, 7.679, 13.145], [-3.19, 4.556, 13.198], [-0.527, 5.478, 13.221], [-4.334, 2.728, 13.238], [-0.45, 0.79, 13.31], [-1.574, 8.573, 13.276], [2.483, 6.476, 13.307], [0.359, 2.788, 13.337], [-2.314, 1.866, 13.406], [-6.348, 3.525, 13.366], [-2.447, 6.526, 15.133], [1.477, 4.61, 15.185], [-5.223, 5.712, 15.071], [0.497, 7.597, 15.059], [-1.364, 3.845, 15.199], [-3.324, 9.539, 15.203], [-3.388, 4.635, 15.312], [-1.449, 8.457, 15.292], [2.395, 6.563, 15.325], [-4.334, 2.683, 15.282], [0.516, 2.702, 15.348], [-0.493, 0.735, 15.344], [-2.424, 1.72, 17.11], [-6.243, 3.681, 17.164], [-0.464, 5.618, 17.179], [-4.344, 7.486, 17.132], [-3.399, 9.399, 17.267], [0.464, 7.49, 17.139], [-5.313, 5.559, 17.164], [-1.46, 3.635, 17.254], [-1.502, 8.37, 17.355], [2.36, 6.439, 17.39], [-3.419, 4.514, 17.387], [0.42, 2.582, 17.398], [-4.383, 2.588, 19.115], [-0.506, 0.723, 19.072], [-2.434, 6.497, 19.108], [1.393, 4.515, 19.04], [-6.31, 3.582, 19.235], [-2.447, 1.639, 19.19], [-4.376, 7.444, 19.21], [-0.511, 5.499, 19.246], [-3.355, 9.364, 19.318], [0.404, 7.467, 19.243], [-5.333, 5.537, 19.259], [-1.448, 3.594, 19.307], [-1.495, 8.416, 21.026], [2.382, 6.451, 21.132], [-3.384, 4.545, 21.009], [0.447, 2.641, 21.075], [1.411, 4.541, 21.094], [-2.44, 6.478, 21.203], [-0.515, 0.688, 21.17], [-4.362, 2.62, 21.21], [-4.344, 7.472, 21.287], [-0.509, 5.508, 21.324], [-6.295, 3.585, 21.316], [-2.413, 1.69, 21.282], [-3.393, 9.378, 22.973], [0.445, 7.439, 23.001], [-5.329, 5.498, 22.97], [-1.469, 3.597, 22.952], [2.393, 6.502, 23.216], [-1.457, 8.431, 23.089], [0.466, 2.66, 23.146], [-3.384, 4.587, 23.088], [1.45, 4.619, 23.161], [-2.405, 6.508, 23.284], [-0.478, 0.716, 23.255], [-4.339, 2.673, 23.299]]}}, {"contact_face": "(101)", "contact_strains_percent": [1.2, -4.2], "area_angstrom2": 74.3, "formula": "Ga40Mo59N33P43", "electron_barrier_eV": 1.19, "hole_barrier_eV": 1.04, "interface_energy_J_per_m2": 1.33, "rough_electron_barriers_at_the_semiconductors_upper_and_lower_faces_from_the_field_in_its_middle_eV": [1.58, 0.8], "depth_of_the_deepest_atom_whose_bonding_differs_from_the_bulks_angstrom": 4.0, "k_mesh": [4, 4, 1], "largest_force_eV_per_angstrom": 0.104, "relaxation_settled": true, "thickest_mixed_layer_angstrom": 0.5, "contact_atoms": 92, "contact_atoms_over_3.6_angstrom_from_the_semiconductors": 57, "structure_from_the_learned_potential": {"lattice_angstrom": [[3.854, 7.707, 0.0], [-7.707, 3.854, 0.0], [-1.293, -0.87, 37.357]], "species": ["Mo", "Mo", "Mo", "Mo", "Mo", "Mo", "N", "Mo", "Mo", "N", "N", "N", "N", "Mo", "N", "Mo", "N", "N", "Mo", "Mo", "Mo", "Mo", "P", "P", "Ga", "Mo", "P", "Ga", "Ga", "Ga", "Ga", "P", "P", "P", "P", "P", "Ga", "Ga", "Ga", "Ga", "Ga", "P", "P", "P", "P", "P", "Ga", "Ga", "Ga", "Ga", "Ga", "P", "P", "P", "P", "P", "Ga", "Ga", "Ga", "Ga", "Ga", "P", "P", "P", "P", "P", "Ga", "Ga", "Ga", "Ga", "Ga", "P", "P", "P", "P", "P", "Ga", "Ga", "Ga", "Ga", "Ga", "P", "P", "P", "P", "P", "Ga", "Ga", "Ga", "Ga", "Ga", "P", "P", "P", "P", "P", "Ga", "Ga", "Ga", "Ga", "Ga", "P", "P", "P", "P", "P", "N", "Mo", "Mo", "N", "N", "N", "Mo", "Mo", "N", "N", "N", "N", "Mo", "N", "Mo", "Mo", "Mo", "Mo", "Mo", "Mo", "Mo", "Mo", "Mo", "Mo", "Mo", "Mo", "Mo", "Mo", "Mo", "N", "N", "N", "N", "N", "N", "N", "N", "Mo", "Mo", "Mo", "Mo", "Mo", "Mo", "Mo", "Mo", "Mo", "Mo", "Mo", "Mo", "Mo", "Mo", "Mo", "Mo", "N", "N", "N", "N", "N", "N", "N", "N", "Mo", "Mo", "Mo", "Mo", "Mo", "Mo", "Mo", "Mo"], "cartesian_positions_angstrom": [[-4.97, 7.731, -13.555], [-2.066, 3.824, -13.446], [-0.217, 7.694, -13.4], [-6.942, 3.812, -13.382], [-1.603, 1.172, -12.557], [-4.35, 4.944, -12.512], [1.355, 6.955, -12.49], [0.406, 4.999, -12.482], [-2.542, 8.864, -12.528], [-5.367, 3.013, -12.434], [-3.55, 6.928, -12.327], [-0.556, 3.038, -12.284], [2.009, 4.102, -11.659], [2.875, 6.021, -11.596], [-0.953, 8.107, -11.523], [-1.823, 6.133, -11.528], [-0.0, 0.308, -11.47], [-2.727, 4.14, -11.526], [-3.881, 2.319, -11.271], [1.117, 2.174, -11.394], [-1.024, 3.488, -10.29], [-4.266, 7.115, -10.424], [0.011, 5.608, -10.039], [-3.544, 9.385, -9.668], [-4.844, 4.558, -9.771], [0.062, 0.505, -9.493], [0.889, 2.679, -9.062], [-2.46, 1.737, -9.017], [1.93, 5.846, -8.688], [-2.441, 5.859, -8.885], [-1.302, 9.483, -8.867], [-5.86, 7.703, -7.449], [-1.99, 3.815, -7.652], [-5.775, 3.729, -7.612], [1.96, 7.786, -7.449], [-1.81, 7.623, -7.465], [0.0, 7.692, -6.054], [-3.874, 3.88, -6.183], [-3.758, 7.694, -6.137], [0.08, 0.009, -6.106], [-0.128, 3.862, -6.133], [-3.854, 1.927, -4.769], [-3.854, 5.781, -4.769], [-3.854, 9.634, -4.769], [0.0, 1.927, -4.769], [0.0, 5.781, -4.769], [1.927, 5.781, -3.406], [-1.927, 1.927, -3.406], [-1.927, 5.781, -3.406], [-1.927, 9.634, -3.406], [-5.781, 5.781, -3.406], [1.927, 7.708, -2.044], [-1.927, 3.854, -2.044], [-1.927, 7.708, -2.044], [-5.781, 3.854, -2.044], [1.927, 3.854, -2.044], [-3.854, 7.708, -0.681], [0.0, 0.0, -0.681], [0.0, 3.854, -0.681], [0.0, 7.708, -0.681], [-3.854, 3.854, -0.681], [-3.854, 9.634, 0.681], [0.0, 1.927, 0.681], [0.0, 5.781, 0.681], [0.0, 9.634, 0.681], [-3.854, 5.781, 0.681], [-1.927, 5.781, 2.044], [-1.927, 9.634, 2.044], [-5.781, 5.781, 2.044], [1.927, 5.781, 2.044], [-1.927, 1.927, 2.044], [-1.927, 7.708, 3.406], [-5.781, 3.854, 3.406], [1.927, 3.854, 3.406], [1.927, 7.708, 3.406], [-1.927, 3.854, 3.406], [0.0, 3.854, 4.769], [0.0, 7.708, 4.769], [-3.854, 3.854, 4.769], [-3.854, 7.708, 4.769], [-3.854, 11.561, 4.769], [-0.028, 5.796, 6.126], [0.028, 9.61, 6.132], [-3.847, 5.787, 6.144], [-3.846, 9.625, 6.091], [-0.017, 1.937, 6.144], [1.932, 5.84, 7.43], [-1.92, 9.531, 7.45], [-5.79, 5.816, 7.502], [-1.932, 5.794, 7.552], [-1.924, 1.936, 7.564], [-5.786, 3.762, 8.705], [1.891, 3.978, 8.801], [1.983, 7.681, 8.896], [-1.95, 3.877, 8.937], [-1.954, 7.695, 8.966], [-3.979, 3.868, 10.171], [-3.734, 11.403, 10.196], [0.014, 3.948, 10.272], [0.07, 7.618, 10.276], [-3.981, 7.794, 10.29], [0.654, 1.87, 11.271], [-4.807, 5.818, 11.391], [-3.698, 1.926, 11.528], [-0.228, 5.818, 11.722], [-3.65, 9.632, 11.771], [-2.327, 2.228, 12.465], [-1.602, 9.368, 13.362], [-0.646, 1.697, 13.408], [-2.566, 7.366, 13.408], [2.281, 7.453, 13.434], [-4.578, 3.582, 13.451], [1.479, 5.571, 13.447], [-3.557, 5.47, 13.479], [0.422, 3.531, 13.548], [-0.072, 8.515, 14.314], [-6.796, 4.643, 14.34], [-1.967, 4.641, 14.329], [-0.997, 6.541, 14.34], [-4.83, 8.449, 14.416], [-2.98, 2.75, 14.388], [-3.88, 10.427, 14.414], [-5.749, 6.521, 14.526], [1.46, 7.732, 15.293], [-0.442, 3.872, 15.32], [-3.26, 7.69, 15.33], [-5.252, 3.882, 15.344], [-0.964, 8.971, 16.15], [-0.044, 1.277, 16.168], [1.904, 5.156, 16.182], [-2.887, 5.113, 16.181], [-5.325, 6.335, 17.069], [-0.492, 6.332, 17.039], [-3.398, 10.186, 17.076], [-2.426, 2.478, 17.098], [-1.361, 4.353, 17.333], [-4.239, 8.19, 17.272], [0.577, 8.193, 17.285], [-6.195, 4.354, 17.315], [-0.825, 1.669, 18.115], [-3.719, 5.529, 18.102], [1.079, 5.539, 18.124], [-1.814, 9.393, 18.119], [0.258, 3.543, 18.308], [-2.639, 7.4, 18.317], [2.18, 7.394, 18.311], [-4.566, 3.544, 18.313], [-2.177, 4.755, 19.234], [-5.059, 8.619, 19.209], [-0.259, 8.615, 19.207], [-6.998, 4.741, 19.236], [-4.509, 5.914, 20.037], [0.283, 5.928, 20.045], [-2.594, 9.792, 20.058], [-1.618, 2.084, 20.041], [0.759, 3.292, 20.944], [-2.126, 7.144, 20.941], [2.694, 7.142, 20.942], [-4.05, 3.277, 20.957], [-3.007, 5.166, 21.213], [1.854, 5.153, 21.131], [-1.046, 8.998, 21.15], [-0.106, 1.306, 21.208], [-2.432, 2.478, 21.967], [-5.33, 6.329, 21.935], [-0.541, 6.357, 21.983], [-3.436, 10.193, 22.035], [-1.371, 4.35, 22.172], [-4.27, 8.212, 22.217], [0.539, 8.231, 22.23], [-6.179, 4.34, 22.183], [-3.798, 5.555, 23.102], [1.024, 5.564, 23.056], [-1.841, 9.412, 23.118], [-0.908, 1.684, 23.122]]}, "structure_relaxed_in_r2scan": {"lattice_angstrom": [[3.854, 7.707, 0.0], [-7.707, 3.854, 0.0], [-1.347, -0.692, 37.295]], "species": ["Mo", "Mo", "Mo", "Mo", "Mo", "Mo", "N", "Mo", "Mo", "N", "N", "N", "N", "Mo", "N", "Mo", "N", "N", "Mo", "Mo", "Mo", "Mo", "P", "P", "Ga", "Mo", "P", "Ga", "Ga", "Ga", "Ga", "P", "P", "P", "P", "P", "Ga", "Ga", "Ga", "Ga", "Ga", "P", "P", "P", "P", "P", "Ga", "Ga", "Ga", "Ga", "Ga", "P", "P", "P", "P", "P", "Ga", "Ga", "Ga", "Ga", "Ga", "P", "P", "P", "P", "P", "Ga", "Ga", "Ga", "Ga", "Ga", "P", "P", "P", "P", "P", "Ga", "Ga", "Ga", "Ga", "Ga", "P", "P", "P", "P", "P", "Ga", "Ga", "Ga", "Ga", "Ga", "P", "P", "P", "P", "P", "Ga", "Ga", "Ga", "Ga", "Ga", "P", "P", "P", "P", "P", "N", "Mo", "Mo", "N", "N", "N", "Mo", "Mo", "N", "N", "N", "N", "Mo", "N", "Mo", "Mo", "Mo", "Mo", "Mo", "Mo", "Mo", "Mo", "Mo", "Mo", "Mo", "Mo", "Mo", "Mo", "Mo", "N", "N", "N", "N", "N", "N", "N", "N", "Mo", "Mo", "Mo", "Mo", "Mo", "Mo", "Mo", "Mo", "Mo", "Mo", "Mo", "Mo", "Mo", "Mo", "Mo", "Mo", "N", "N", "N", "N", "N", "N", "N", "N", "Mo", "Mo", "Mo", "Mo", "Mo", "Mo", "Mo", "Mo"], "cartesian_positions_angstrom": [[-5.048, 7.653, -13.534], [-2.124, 3.804, -13.456], [-0.285, 7.552, -13.44], [-6.973, 3.701, -13.401], [-1.645, 1.072, -12.566], [-4.44, 4.882, -12.545], [1.315, 6.844, -12.506], [0.32, 4.938, -12.454], [-2.571, 8.817, -12.431], [-5.369, 2.932, -12.458], [-3.569, 6.826, -12.394], [-0.599, 2.932, -12.36], [1.951, 4.03, -11.659], [2.884, 5.983, -11.517], [-0.906, 8.043, -11.593], [-1.846, 6.054, -11.55], [-0.05, 0.247, -11.526], [-2.821, 4.058, -11.567], [-3.937, 2.254, -11.164], [0.999, 2.101, -11.32], [-1.104, 3.453, -10.36], [-4.251, 7.21, -10.516], [-0.122, 5.581, -10.002], [-3.225, 9.313, -9.87], [-4.892, 4.553, -9.783], [0.036, 0.338, -9.493], [0.735, 2.603, -9.028], [-2.479, 1.732, -8.965], [1.926, 5.922, -8.898], [-2.53, 5.931, -8.878], [-1.225, 9.463, -8.697], [-5.848, 7.772, -7.569], [-1.989, 3.858, -7.67], [-5.767, 3.736, -7.594], [1.958, 7.752, -7.439], [-1.839, 7.617, -7.387], [0.015, 7.677, -6.038], [-3.854, 3.872, -6.179], [-3.82, 7.699, -6.138], [0.071, 0.009, -6.115], [-0.095, 3.888, -6.172], [-3.854, 1.927, -4.769], [-3.854, 5.781, -4.769], [-3.854, 9.634, -4.769], [0.0, 1.927, -4.769], [0.0, 5.781, -4.769], [1.927, 5.781, -3.406], [-1.927, 1.927, -3.406], [-1.927, 5.781, -3.406], [-1.927, 9.634, -3.406], [-5.781, 5.781, -3.406], [1.927, 7.708, -2.044], [-1.927, 3.854, -2.044], [-1.927, 7.708, -2.044], [-5.781, 3.854, -2.044], [1.927, 3.854, -2.044], [-3.854, 7.708, -0.681], [0.0, 0.0, -0.681], [0.0, 3.854, -0.681], [0.0, 7.708, -0.681], [-3.854, 3.854, -0.681], [-3.854, 9.634, 0.681], [0.0, 1.927, 0.681], [0.0, 5.781, 0.681], [0.0, 9.634, 0.681], [-3.854, 5.781, 0.681], [-1.927, 5.781, 2.044], [-1.927, 9.634, 2.044], [-5.781, 5.781, 2.044], [1.927, 5.781, 2.044], [-1.927, 1.927, 2.044], [-1.927, 7.708, 3.406], [-5.781, 3.854, 3.406], [1.927, 3.854, 3.406], [1.927, 7.708, 3.406], [-1.927, 3.854, 3.406], [0.0, 3.854, 4.769], [0.0, 7.708, 4.769], [-3.854, 3.854, 4.769], [-3.854, 7.708, 4.769], [-3.854, 11.561, 4.769], [-0.031, 5.793, 6.122], [0.031, 9.616, 6.128], [-3.841, 5.784, 6.144], [-3.848, 9.63, 6.095], [-0.012, 1.938, 6.144], [1.926, 5.832, 7.429], [-1.917, 9.538, 7.445], [-5.785, 5.809, 7.502], [-1.929, 5.802, 7.552], [-1.924, 1.934, 7.556], [-5.784, 3.763, 8.716], [1.901, 3.966, 8.796], [1.981, 7.678, 8.88], [-1.947, 3.879, 8.919], [-1.946, 7.714, 8.955], [-3.972, 3.868, 10.178], [-3.751, 11.399, 10.2], [0.021, 3.926, 10.255], [0.067, 7.634, 10.265], [-3.964, 7.786, 10.284], [0.648, 1.859, 11.272], [-4.803, 5.838, 11.404], [-3.699, 1.939, 11.535], [-0.171, 5.808, 11.701], [-3.707, 9.622, 11.787], [-2.316, 2.257, 12.473], [-1.568, 9.433, 13.378], [-0.689, 1.717, 13.41], [-2.49, 7.346, 13.468], [2.321, 7.501, 13.412], [-4.586, 3.607, 13.42], [1.571, 5.619, 13.403], [-3.552, 5.377, 13.469], [0.495, 3.536, 13.585], [-0.049, 8.525, 14.364], [-6.796, 4.692, 14.357], [-1.927, 4.658, 14.412], [-0.906, 6.562, 14.396], [-4.792, 8.47, 14.446], [-2.944, 2.785, 14.419], [-3.845, 10.45, 14.461], [-5.679, 6.534, 14.534], [1.548, 7.785, 15.311], [-0.355, 3.886, 15.331], [-3.201, 7.72, 15.332], [-5.244, 3.901, 15.351], [-1.019, 9.017, 16.11], [-0.022, 1.324, 16.158], [1.906, 5.189, 16.146], [-2.916, 5.18, 16.167], [-5.276, 6.369, 17.101], [-0.463, 6.372, 17.12], [-3.367, 10.22, 17.122], [-2.434, 2.515, 17.171], [-1.373, 4.421, 17.277], [-4.243, 8.264, 17.245], [0.557, 8.278, 17.221], [-6.191, 4.41, 17.28], [-0.818, 1.718, 18.148], [-3.704, 5.566, 18.154], [1.121, 5.562, 18.156], [-1.786, 9.421, 18.152], [0.244, 3.609, 18.249], [-2.645, 7.452, 18.262], [2.15, 7.447, 18.243], [-4.585, 3.603, 18.282], [-2.124, 4.764, 19.216], [-5.015, 8.616, 19.22], [-0.192, 8.654, 19.196], [-6.966, 4.766, 19.212], [-4.624, 6.021, 20.012], [0.203, 6.059, 20.01], [-2.689, 9.882, 20.027], [-1.711, 2.194, 20.01], [0.734, 3.363, 20.898], [-2.186, 7.217, 20.939], [2.656, 7.211, 20.953], [-4.09, 3.351, 20.936], [-3.064, 5.246, 21.119], [1.782, 5.242, 21.047], [-1.105, 9.089, 21.059], [-0.162, 1.396, 21.108], [-2.491, 2.55, 21.958], [-5.396, 6.412, 21.936], [-0.583, 6.409, 21.942], [-3.457, 10.254, 22.006], [-1.459, 4.432, 22.145], [-4.369, 8.318, 22.159], [0.479, 8.293, 22.1], [-6.278, 4.43, 22.129], [-3.845, 5.642, 23.032], [0.979, 5.664, 23.049], [-1.868, 9.496, 23.098], [-0.972, 1.724, 23.073]]}}], "notes_on_the_results": {"notes": ["in cells 1 and 2 the two interfaces together are rich in the semiconductor's anions, as the search could choose among a face's endings and add atoms; a real contact with fewer to draw on could have another barrier", "the chemical potentials given are in the middle of the range that the two crystals allow; the search could add or remove atoms at those, as if from a reservoir, and the interface energy includes what that gained; had the two crystals been their only source, with pure elements left over, the same cells would give about 1.6 J/m², or less if those elements reacted in turn", "the learned potential has this contact's own cell up to 4% from r²SCAN's, so its choice of cells, and the strain energy that the interface energy rests on, are less sure"]}, "run_times": ["structure search with the learned potential PET-MAD, 3 runs (175 to 210 atoms): 719 to 1,085 s each on 16 vCPUs (AMD EPYC).", "r²SCAN relaxation in our DFT code, 2 runs (175 to 180 atoms): 525 to 969 s each on 16 vCPUs (AMD EPYC).", "r²SCAN single point in our DFT code (180 atoms): 962 s on 16 vCPUs (AMD EPYC).", "r²SCAN single point in our DFT code (175 atoms): 628 s on 16 vCPUs (AMD EPYC)."]}